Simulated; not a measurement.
{"formula": "LaY2Mg3RhIr2", "space_group": "Amm2", "property": "relaxed structure and formation energy", "method": {"name": "r²SCAN", "program": "our DFT code", "known_error": "On alloys and other crystals with few anions or none in our tests, it missed measured formation enthalpies by 0.05 eV per atom and volumes by 1.5% on average. Its competing phases and elements may have used any of our builds. Put on one zero, their energies agreed within 0.13 meV per atom in nine of ten, but about one magnetic run in fifty ended in another state."}, "notes": ["A learned potential took the relaxation's first steps, and DFT finished it. No distortion of lower symmetry was looked for, except any that an order of spins or orbitals brings, so the crystal may be unstable against one.", "The values with spin–orbit coupling rest on a further run, with no atom moved. All the others leave it out. In our tests on six compounds, our DFT code and VASP differed by 0.01 eV per atom on average in the coupling's effect on the formation energy.", "The hull is built from a list of measured and predicted phases of these elements, in the same method. Most of those were relaxed by a learned potential and then loosely by DFT, which in a few left the potential's cell as it was.", "In our tests the cohesive energies of 22 transition metals missed by 0.4 eV per atom on average, and a compound carries its elements' errors in proportion.", "The states at the Fermi level are averaged over about 0.1 eV.", "A label such as Mg1 counts that element's sites, in the structure's order.", "Our list of phases has no other structure of this formula, so none was compared."], "values": {"formation_energy_eV_per_atom": -0.67, "energy_above_hull_meV_per_atom": 13, "cohesive_energy_eV_per_atom": 4.78, "band_gap_eV": 0.0, "states_at_fermi_level_per_eV_per_atom": 0.54, "unenhanced_sommerfeld_coefficient_mJ_per_K2_per_mol_of_atoms": 1.26, "density_g_per_cm3": 7.66, "volume_Å3_per_atom": 21.13, "magnetic_order": "none", "formation_energy_with_spin_orbit_eV_per_atom": -0.653, "band_gap_with_spin_orbit_eV": 0.0, "states_at_fermi_level_with_spin_orbit_per_eV_per_atom": 0.54, "dimensions_of_bonding": 3, "is_polar": true, "nearest_neighbours_Å": {"Mg–Rh": 2.66, "Mg–Ir": 2.76, "Y–Ir": 2.98, "La–Ir": 3.02}, "neighbours": {"La": "4 Ir at 3.02 Å, 1 Rh at 3.10 Å, 6 Mg (2 at 3.26 and 4 at 3.39 Å) and 4 Y (2 at 3.80 and 2 at 3.83 Å)", "Y": "4 Ir (2 at 2.98 and 2 at 3.02 Å), 1 Rh at 3.01 Å, 6 Mg (2 at 3.24, 2 at 3.30 and 2 at 3.33 Å), 2 La at 3.80 and 3.83 Å and 2 Y at 3.83 Å", "Mg1": "2 Rh at 2.66 Å, 2 Ir at 2.90 Å, 2 Mg at 3.03 Å, 2 La at 3.26 Å and 4 Y at 3.33 Å", "Mg2": "2 Rh at 2.72 Å, 2 Ir at 2.76 and 2.86 Å, 2 Mg at 3.03 and 3.12 Å, 4 Y (2 at 3.24 and 2 at 3.30 Å) and 2 La at 3.39 Å", "Rh": "6 Mg (2 at 2.66 and 4 at 2.72 Å), 2 Y at 3.01 Å and 1 La at 3.10 Å", "Ir": "3 Mg (1 at 2.76, 1 at 2.86 and 1 at 2.90 Å), 4 Y (2 at 2.98 and 2 at 3.02 Å) and 2 La at 3.02 Å"}, "lowest_mixture_of_other_formulas": [{"formula": "YMgIr", "space_group": "Pnma", "share_of_atoms": 0.667, "formation_energy_eV_per_atom": -0.714, "structure_is_from": "OQMD"}, {"formula": "LaMgRh", "space_group": "Pnma", "share_of_atoms": 0.333, "formation_energy_eV_per_atom": -0.62, "structure_is_from": "the Materials Project"}], "energy_above_that_mixture_meV_per_atom": 13}, "structure": {"cell": {"a": 4.088, "b": 12.667, "c": 7.343}, "sites": [["La", "2a", 0, 0, 0], ["Y", "4d", 0, 0.2063, 0.3755], ["Mg", "2b", 0.5, 0, 0.3458], ["Mg", "4e", 0.5, 0.1233, 0.6988], ["Rh", "2a", 0, 0, 0.5775], ["Ir", "4e", 0.5, 0.1698, 0.0799]], "relaxed_in": "r²SCAN", "before_relaxation": {"source": "a calculated one from the Open Quantum Materials Database", "space_group": "Amm2", "cell": {"a": 4.082, "b": 12.744, "c": 7.397}, "sites": [["La", "2a", 0, 0, 0], ["Y", "4d", 0, 0.2056, 0.3784], ["Mg", "2b", 0.5, 0, 0.3452], ["Mg", "4e", 0.5, 0.1237, 0.7018], ["Rh", "2a", 0, 0, 0.5779], ["Ir", "4e", 0.5, 0.1689, 0.0823]]}}, "notes_on_the_results": {"notes": ["The formation energy is relative to double hcp La, hcp Y (ferromagnetic in r²SCAN, unlike the real metal; the moments lower that metal by about 40 meV per Y atom), hcp Mg, fcc Rh and fcc Ir.", "No lower state came from starting with parallel spins."]}, "run_times": {"relaxation_and_ground_state": ["The learned potential PET-MAD, first guess at the structure, which DFT may not use (9 atoms): 12 s on 4 vCPUs (Intel Xeon).", "Our DFT code, r²SCAN single point, 5 runs (9 atoms): from 17 s (180 k-points, light settings) to 42 s (448 k-points) on 4 vCPUs (AMD EPYC), summing to 2.3 min.", "Our DFT code, r²SCAN relaxation (9 atoms, 180 k-points, 5 steps): 12 s on 16 vCPUs (AMD EPYC).", "Our DFT code, r²SCAN single point with band energies (9 atoms, 224 k-points, bands at 211 k-points): 15 s on 16 vCPUs (AMD EPYC).", "Our DFT code, r²SCAN single point with density of states (9 atoms, 96 k-points, 768-point k-mesh for the density of states): 25 s on 4 vCPUs (AMD EPYC).", "Our DFT code, r²SCAN+SOC single point with density of states (9 atoms, 96 k-points, 768-point k-mesh for the density of states): 49 s on 16 vCPUs (AMD EPYC).", "Together these used 32 vCPU-minutes."]}}